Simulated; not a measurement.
{"reaction": "TiCl3Br → TiCl2Br + Cl", "what": "Loss of Cl from bromotrichlorotitanium as a radical, in the gas", "about": "Each species is calculated as one uncharged molecule in vacuum, in its lowest form found, whatever its form in a real solid, liquid or vapour. Molecules are chosen to fill series, and some have never been made.", "series": ["Loss of Cl from MCl3Br as a radical, in the gas", "Loss of X from TiBrX3 as a radical, in the gas", "Loss of Cl from TiCl3Z as a radical, in the gas"], "method": {"program": "The DFT code, in Gaussian basis sets, with all electrons and scalar relativity (X2C).", "structures": "Shapes, conformers and spins were searched with the learned potential OrbMol-v2. The lowest few of each spin were then relaxed in PBE0-D3(BJ), which also gave the harmonic vibrations. That used x2c-TZVPPall on C and H, and the energies' basis on other atoms.", "energies": "Single points on those structures, each with a search for lower electronic states, in x2c-TZVPPall (quadruple zeta from K on) with added diffuse functions, and with no counterpoise correction. Open shells are unrestricted, and so is a singlet where that lowers it. Each species has the spin that is lowest in ωB97M-V, which is the main method. ωB97M(2) is a double hybrid. Its second-order term can fail badly for a partly filled d shell, above all in the first row.", "CCSD(T)": "On restricted Hartree–Fock orbitals, in x2c-TZVPPall, plus MP2's change on going to x2c-QZVPPall with added diffuse functions. Hf to Hg instead have cc-pwCVTZ-PP and cc-pwCVQZ-PP, with core potentials. The valence is correlated, with any shells just under it, and the rest is frozen. It isn't extrapolated to a complete basis.", "thermal_terms": "An ideal gas at 1 bar, of rigid rotors with PBE0-D3(BJ)'s unscaled harmonic vibrations. The entropy of modes under about 100 cm⁻¹ is damped by Grimme's formula. Only one conformer counts, so entropies and free energies of floppy molecules are rough. All the methods share these terms, and the spin–orbit shift.", "charges_and_bond_orders": "Intrinsic charges and spin populations come from the DFT code's own form of intrinsic atomic orbitals, and bond orders are Wiberg–Mayer indices in similar orbitals.", "spin_orbit_coupling": "Only degenerate radicals' first-order lowering is counted, from their PBE0 orbitals, or for a free atom from the DFT code's built-in PBE atom."}, "check_against_measurements": "On 30 measured transition metals' bond enthalpies (nearly all to F, Cl or methyl, and none of them to Zr or Hf), ωB97M-V is off by a mean of 18 kJ/mol (4.8%), and passes the marks that were set beforehand. Its changes between like molecules are 23% off, and 47 of the 49 clear ones have the right sign. The other methods' mean errors are PBE0-D3(BJ) 3.7%, r²SCAN-D4 6.2%, ωB97M(2) 5.3%, CCSD(T) 3.8% on 25. CCSD(T)'s leaves out 1 case with a free Cu atom or opposed spins, withheld by a rule made after this check showed that such values can be far off.", "check_of_the_search": "Of 139 random reactions that were searched again, with 2.5 times the effort and other random starts, 0 of 263 species and 2 of 32 saddles came out over 4 kJ/mol lower. The largest fall in a barrier was 41 kJ/mol (13%). The reaction enthalpies moved by a mean of 0.1 kJ/mol (0.04%). That leaves out 1 whose repeat hadn't ended.", "products_less_reactants": {"enthalpy_at_298_K_kJ_per_mol": {"ωB97M-V": 350.9, "PBE0-D3(BJ)": 368.9, "r²SCAN-D4": 404.3, "ωB97M(2)": 379.6, "CCSD(T)": 375.1}, "agreement": "The 5 values agree on its sign. They span 53 kJ/mol, or 15% of ωB97M-V's.", "its_parts_kJ_per_mol": {"ωB97M-V electronic energy": 357.1, "spin–orbit shift": -3.7, "PBE0-D3(BJ) zero-point energy": -5.2, "heating to 298 K": 2.5}, "PBE0-D3(BJ)_entropy_at_298_K_J_per_mol_K": 145, "ωB97M-V_Gibbs_energy_at_1_bar_kJ_per_mol": {"298 K": 308, "500 K": 278, "700 K": 250}, "D3(BJ)_dispersion's_part_of_PBE0's_value_kJ_per_mol": 9.2}, "the_broken_bond_in_PBE0-D3(BJ)": {"ligand": "Cl", "distances_Å": {"Ti–Cl": 2.163}, "bond_order": 1.08, "relaxed_force_constant_N_per_m": 268, "ligand's_intrinsic_charge_e": -0.29, "ligand's_Bader_charge_e": -0.52, "electronic_energy_to_part_the_unrelaxed_fragments_kJ_per_mol": 405, "their_relaxation_afterwards_kJ_per_mol": {"the rest": -30, "the ligand": 0}}, "ceilings_on_the_rate": {"method": "A rough ceiling, as no path was searched: the equilibrium constant, times the rate at which the two products would rejoin if every collision of hard spheres 5 Å across did so, and at most kT/h. A barrier to rejoining, a change of spin or the need to line up makes the real rate lower, perhaps by powers of ten. It's the forward rate alone, in the high-pressure limit, so a small molecule at a reactor's pressure can be far slower, and a surface far faster. The rates aren't checked against measurements, and an error of 10 kJ/mol changes one 8-fold at 300 °C. The methods share their entropies, whose error can be tenfold too, and isn't in the spread.", "200 °C": {"log10_of_the_rate_per_s": {"ωB97M-V": -21.3, "PBE0-D3(BJ)": -23.3, "r²SCAN-D4": -27.2, "ωB97M(2)": -24.5, "CCSD(T)": -24.0}, "spread_across_methods_in_powers_of_ten": 5.9, "in_ωB97M-V": {"set_by": "the products' parting", "ΔH_kJ_per_mol": 351, "log10_of_the_prefactor_of_exp(−ΔH/RT)_per_s": 17.4}}, "300 °C": {"log10_of_the_rate_per_s": {"ωB97M-V": -14.6, "PBE0-D3(BJ)": -16.3, "r²SCAN-D4": -19.5, "ωB97M(2)": -17.2, "CCSD(T)": -16.8}, "spread_across_methods_in_powers_of_ten": 4.9, "in_ωB97M-V": {"set_by": "the products' parting", "ΔH_kJ_per_mol": 351, "log10_of_the_prefactor_of_exp(−ΔH/RT)_per_s": 17.4}}, "400 °C": {"log10_of_the_rate_per_s": {"ωB97M-V": -9.9, "PBE0-D3(BJ)": -11.3, "r²SCAN-D4": -14.0, "ωB97M(2)": -12.1, "CCSD(T)": -11.8}, "spread_across_methods_in_powers_of_ten": 4.1, "in_ωB97M-V": {"set_by": "the products' parting", "ΔH_kJ_per_mol": 351, "log10_of_the_prefactor_of_exp(−ΔH/RT)_per_s": 17.3}}}, "species": [{"species": "TiCl3Br", "name": "bromotrichlorotitanium", "formula": "BrCl3Ti", "spin": "singlet", "starts_relaxed": {"by the learned potential": 16, "by DFT, until clearly higher": 3}, "in_PBE0-D3(BJ)": {"bonds_to_the_centre": [{"ligand": "Cl", "count": 3, "distances_Å": {"Ti–Cl": 2.162}, "bond_order": 1.08, "relaxed_force_constant_N_per_m": 268, "ligand's_intrinsic_charge_e": -0.29}, {"ligand": "Br", "count": 1, "distances_Å": {"Ti–Br": 2.311}, "bond_order": 1.12, "relaxed_force_constant_N_per_m": 226, "ligand's_intrinsic_charge_e": -0.26}], "angles_degrees": {"Br–Ti–Cl": [109], "Cl–Ti–Cl": [110]}, "centre's_charge_e": {"intrinsic": 1.14, "Bader": 2.03}, "dipole_moment_D": 0.22, "highest_filled_level_eV": -9.16, "orbital_gap_eV": 5.48, "zero_point_energy_kJ_per_mol": 14.2, "entropy_at_298_K_J_per_mol_K": 372, "strongest_harmonic_infrared_bands_[cm⁻¹,km/mol]": [[331, 13], [457, 107], [507, 278]], "atoms_Å": "Ti 0.000 0.000 0.000; Cl 0.081 1.508 1.547; Cl -0.544 -1.903 0.872; Cl -1.468 0.562 -1.485; Br 2.075 -0.181 -1.003"}}, {"species": "TiCl2Br", "name": "bromodichlorotitanium", "formula": "BrCl2Ti", "spin": "doublet", "⟨S²⟩_in_ωB97M-V": 0.753, "starts_relaxed": {"by the learned potential": 16, "by DFT, until clearly higher": 5}, "in_PBE0-D3(BJ)": {"bonds_to_the_centre": [{"ligand": "Cl", "count": 2, "distances_Å": {"Ti–Cl": 2.189}, "bond_order": 0.99, "relaxed_force_constant_N_per_m": 248, "ligand's_intrinsic_charge_e": -0.39}, {"ligand": "Br", "count": 1, "distances_Å": {"Ti–Br": 2.338}, "bond_order": 1.02, "relaxed_force_constant_N_per_m": 209, "ligand's_intrinsic_charge_e": -0.37}], "angles_degrees": {"Br–Ti–Cl": [120], "Cl–Ti–Cl": [120]}, "centre's_charge_e": {"intrinsic": 1.16, "Bader": 1.78}, "centre's_intrinsic_spin_population": 1.09, "dipole_moment_D": 0.11, "highest_filled_level_eV": -7.67, "orbital_gap_eV": 4.45, "zero_point_energy_kJ_per_mol": 9.0, "entropy_at_298_K_J_per_mol_K": 352, "strongest_harmonic_infrared_bands_[cm⁻¹,km/mol]": [[299, 9], [457, 132], [502, 164]], "atoms_Å": "Ti 0.000 0.000 0.000; Cl -2.087 -0.661 -0.024; Cl 1.175 -0.111 1.844; Br 0.975 0.837 -1.954"}}, {"species": "Cl", "name": "chlorine atom", "formula": "Cl", "smiles": "[Cl]", "spin": "doublet", "⟨S²⟩_in_ωB97M-V": 0.752}], "run_times": ["search over shapes, conformers and spins, with the learned potential OrbMol-v2, 2 runs (4 to 5 atoms): 13 to 16 s each on 4 vCPUs (AMD EPYC).", "PBE0-D3(BJ) relaxations and vibrations, in the DFT code, 3 runs (1 to 5 atoms): 5 to 698 s each on 4 vCPUs (AMD EPYC, Intel Xeon).", "single points in four functionals, with PBE0's charges and bond orders, in the DFT code, 3 runs (1 to 5 atoms): 7 to 158 s each on 4 vCPUs (AMD EPYC, Intel Xeon).", "CCSD(T) in a triple-zeta basis, and MP2 in a quadruple-zeta one, in the DFT code, 2 runs (4 to 5 atoms): 71 to 290 s each on 8 vCPUs (AMD EPYC).", "CCSD(T) in a triple-zeta basis, and MP2 in a quadruple-zeta one, in the DFT code (1 atoms): 4 s on 4 vCPUs (AMD EPYC).", "PBE0-D3(BJ) single points of the two unrelaxed fragments, in the DFT code (4 atoms): 15 s on 4 vCPUs (AMD EPYC)."]}